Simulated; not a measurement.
{"material": "amorphous In₅₀Zn₅₀ oxide", "family": "amorphous oxide semiconductors", "design": {"base": "Zn", "second": "In", "second_percent": 50, "third": null, "third_percent": 0, "fourth": null, "fourth_percent": 0}, "nominal_atomic_percent": {"In": 22.22, "O": 55.56, "Zn": 22.22}, "method": "One cell of this glass, which learned potentials quenched from the melt and DFT then relaxed. One cell's values scatter about the glass's. Springs kept the hot anions from pairing. So fast a quench leaves more disorder than a real glass has, and the composition may really crystallise or unmix. VASP then calculated the cells in r²SCAN+rVV10 at one k-point, without spin. A learned potential proposes how the ions follow a strain or a field, and directions in which it slides are pinned. That can leave one cell's modulus a fifth too high. The moduli are Voigt's averages, an upper bound. Neighbours are counted within 1.32 times the cation's usual distance to its three nearest anions, and their means are over the cations. The mean bond length averages each kind of bond's median. The formation energy is from the elements' crystals and molecules, with no correction. The electrons' responses are plain r²SCAN's. The spectrum is of independent electrons on a finer mesh, with the empty bands raised by HSE06's shift. Tauc's line is fitted where α is 30,000 to 200,000 per cm, and no gap is given where it ends well below the cells' lowest transitions. The index is at 633 nm, from ε∞ in a finite field, with that spectrum's dispersion.", "check_against_measurements": {"summary": "Against measurements on dense films and bulk glasses of oxides and oxynitrides, this method's mean error, and its root-mean-square error in a change, were: density 1% low and 5% (45 cases); Young's modulus 18% low and 21% (29 cases); index 1% high and 3% (34 cases); dielectric constant κ 3% low and 37% (76 cases); Tauc gap 13% low and 23% (31 cases, and 1 with no value). Over amorphous materials of all sorts, they were 1% high and 2% for 50 bond lengths, and 1% high and 13% for 53 coordination numbers. No formation energy or thermal conductivity was compared.", "properties": {"density": {"bar": "met", "least_change_taken_as_resolved": "12%"}, "Young's modulus": {"bar": "missed, with an error in a change of 21% (23% among films), against a bar of 11% and 64% for predicting no change", "least_change_taken_as_resolved": "26%"}, "refractive index": {"bar": "missed, with an error in a change of 4.1% among films, against a bar of 3.5% and 19% for predicting no change", "least_change_taken_as_resolved": "7%"}, "dielectric constant κ": {"bar": "missed, with an error in a change of 37% (45% among films), against a bar of 15% and 90% for predicting no change", "least_change_taken_as_resolved": "57%"}, "mean bond length": {"bar": "missed, with an error in a change of 2.7% among films, against a bar of 2% and 22% for predicting no change", "least_change_taken_as_resolved": "4%"}, "mean coordination number": {"bar": "missed, with an error in a change of 13% (15% among films), against a bar of 10% and 69% for predicting no change", "least_change_taken_as_resolved": "17%"}}}, "atoms_in_the_cell": {"In": 22, "O": 55, "Zn": 22}, "density_g_per_cm3": 6.439, "youngs_modulus_gpa": 107.0, "mean_coordination": 4.864, "mean_bond_length_angstrom": 2.076, "formation_energy_ev_per_atom": -1.679, "bulk_modulus_gpa": 121.642, "shear_modulus_gpa": 39.53, "failures": [], "structure_from_the_learned_potential": {"cubic_cell_side_angstrom": 10.783, "positions_angstrom": {"In": [[0.541, 10.716, 6.669], [3.603, 0.929, 8.421], [5.046, 0.344, 5.361], [9.902, 7.383, 6.864], [7.567, 0.334, 2.924], [4.374, 6.187, 4.759], [5.5, 4.044, 7.234], [4.82, 9.028, 2.682], [8.331, 1.738, 5.988], [10.208, 2.386, 3.156], [0.857, 8.373, 9.468], [6.033, 9.171, 10.283], [9.594, 5.538, 2.109], [2.083, 4.213, 2.138], [10.031, 8.355, 3.88], [2.153, 7.404, 1.892], [2.214, 0.117, 3.539], [3.964, 6.538, 10.054], [8.868, 4.05, 7.926], [7.696, 5.042, 4.76], [7.751, 9.75, 7.229], [10.533, 10.399, 1.072]], "O": [[9.203, 5.509, 6.414], [6.046, 9.577, 4.333], [3.817, 10.251, 6.891], [3.821, 3.18, 2.293], [7.036, 5.051, 8.547], [0.342, 6.968, 5.113], [5.555, 7.121, 3.251], [3.157, 5.839, 3.029], [8.341, 2.439, 9.188], [8.33, 4.604, 0.705], [6.054, 1.468, 3.843], [0.096, 7.182, 2.222], [8.644, 8.644, 5.529], [3.317, 7.236, 6.174], [5.335, 7.776, 8.773], [8.336, 6.927, 3.324], [5.126, 2.342, 8.37], [5.871, 2.366, 0.341], [10.471, 1.266, 10.546], [5.194, 5.172, 0.268], [6.423, 4.393, 3.117], [0.586, 8.788, 7.44], [1.679, 4.486, 6.459], [10.398, 6.666, 9.381], [0.11, 3.753, 9.15], [3.195, 1.36, 4.91], [3.038, 2.184, 10.271], [7.286, 10.512, 9.271], [9.106, 9.567, 2.396], [3.724, 0.042, 2.025], [4.075, 8.074, 0.821], [8.543, 1.941, 1.778], [7.318, 7.45, 0.131], [7.245, 3.524, 6.196], [10.021, 2.935, 6.432], [1.575, 1.282, 7.882], [2.57, 7.41, 8.756], [6.31, 6.371, 5.811], [4.388, 4.128, 5.374], [9.097, 0.983, 4.279], [9.399, 0.295, 7.308], [0.809, 9.851, 4.817], [4.33, 10.348, 9.794], [6.694, 0.579, 6.604], [9.401, 4.305, 3.797], [4.025, 4.949, 8.496], [9.864, 9.463, 10.057], [0.752, 0.931, 2.356], [1.452, 9.126, 0.59], [2.212, 5.766, 0.424], [6.506, 9.717, 1.548], [8.175, 7.909, 8.051], [0.162, 4.033, 1.245], [2.807, 8.737, 3.481], [1.144, 3.501, 3.929]], "Zn": [[7.022, 5.527, 10.435], [4.256, 1.672, 1.172], [5.074, 3.078, 3.779], [4.497, 3.545, 10.033], [3.882, 8.524, 7.658], [6.606, 1.582, 9.47], [6.989, 7.902, 4.645], [0.598, 5.235, 10.269], [6.634, 6.77, 7.713], [2.598, 5.834, 7.443], [7.724, 8.143, 1.888], [0.861, 3.063, 7.457], [7.058, 3.248, 1.638], [5.094, 5.542, 2.137], [1.193, 2.234, 10.008], [9.208, 0.51, 9.26], [0.05, 4.804, 5.242], [1.907, 8.151, 5.21], [3.167, 9.892, 0.386], [9.344, 2.915, 0.107], [2.607, 3.206, 5.181], [8.878, 7.799, 9.885]]}}, "structure_relaxed_by_dft": {"cubic_cell_side_angstrom": 10.77, "positions_angstrom": {"In": [[0.526, 10.719, 6.649], [3.598, 0.938, 8.415], [5.036, 0.35, 5.37], [9.893, 7.365, 6.884], [7.569, 0.343, 2.9], [4.371, 6.178, 4.75], [5.5, 4.05, 7.22], [4.811, 9.015, 2.692], [8.32, 1.732, 5.981], [10.199, 2.39, 3.149], [0.855, 8.367, 9.452], [6.028, 9.166, 10.279], [9.584, 5.537, 2.101], [2.086, 4.203, 2.121], [10.018, 8.344, 3.89], [2.156, 7.395, 1.885], [2.206, 0.112, 3.535], [3.961, 6.533, 10.038], [8.864, 4.048, 7.909], [7.694, 5.038, 4.752], [7.729, 9.738, 7.221], [10.513, 10.382, 1.072]], "O": [[9.181, 5.504, 6.405], [5.998, 9.547, 4.368], [3.808, 10.245, 6.896], [3.837, 3.192, 2.275], [7.036, 5.039, 8.536], [0.342, 6.953, 5.128], [5.556, 7.109, 3.239], [3.151, 5.831, 3.023], [8.329, 2.441, 9.16], [8.331, 4.606, 0.699], [6.066, 1.457, 3.849], [0.104, 7.174, 2.231], [8.635, 8.636, 5.532], [3.326, 7.229, 6.166], [5.329, 7.779, 8.771], [8.335, 6.907, 3.334], [5.117, 2.347, 8.345], [5.868, 2.357, 0.336], [10.463, 1.254, 10.535], [5.187, 5.17, 0.264], [6.423, 4.389, 3.116], [0.589, 8.797, 7.429], [1.671, 4.478, 6.458], [10.377, 6.654, 9.308], [0.089, 3.749, 9.135], [3.197, 1.355, 4.904], [3.038, 2.194, 10.26], [7.282, 10.496, 9.261], [9.093, 9.553, 2.4], [3.726, 0.042, 2.035], [4.076, 8.068, 0.814], [8.537, 1.94, 1.767], [7.302, 7.44, 0.144], [7.238, 3.521, 6.186], [10.015, 2.922, 6.407], [1.567, 1.272, 7.893], [2.56, 7.404, 8.749], [6.289, 6.345, 5.814], [4.384, 4.118, 5.366], [9.088, 0.979, 4.267], [9.376, 0.29, 7.296], [0.798, 9.837, 4.805], [4.347, 10.373, 9.804], [6.674, 0.586, 6.607], [9.393, 4.298, 3.785], [4.031, 4.956, 8.482], [9.852, 9.436, 10.054], [0.746, 0.925, 2.356], [1.45, 9.112, 0.594], [2.212, 5.756, 0.415], [6.496, 9.715, 1.558], [8.157, 7.904, 8.045], [0.165, 4.023, 1.24], [2.8, 8.722, 3.479], [1.154, 3.486, 3.911]], "Zn": [[7.016, 5.521, 10.418], [4.256, 1.662, 1.167], [5.074, 3.065, 3.777], [4.5, 3.55, 10.022], [3.877, 8.51, 7.639], [6.596, 1.578, 9.446], [6.975, 7.891, 4.658], [0.602, 5.229, 10.237], [6.622, 6.765, 7.71], [2.587, 5.831, 7.432], [7.7, 8.127, 1.906], [0.857, 3.05, 7.452], [7.046, 3.253, 1.625], [5.091, 5.522, 2.132], [1.192, 2.226, 10.0], [9.198, 0.511, 9.249], [0.051, 4.799, 5.231], [1.905, 8.144, 5.219], [3.162, 9.889, 0.384], [9.337, 2.915, 0.091], [2.607, 3.209, 5.171], [8.855, 7.782, 9.874]]}}, "run_times": ["melt and quench on the learned potential PET-MAD-S 1.6 (with VASP's single points, to correct its pressure), 6 runs (99 atoms): 1,828 to 5,951 s each on 16 vCPUs (AMD EPYC, Intel Xeon).", "r²SCAN+rVV10 relaxation in VASP, 6 runs (99 atoms): 736 to 3,564 s each on 16 vCPUs (AMD EPYC, Intel Xeon).", "r²SCAN response to a field in VASP, 4 runs (99 atoms): 2,212 to 4,631 s each on 16 vCPUs (AMD EPYC, Intel Xeon).", "r²SCAN response to a field in VASP (again, by damped steps, as the Born charges had missed their sum rule) (99 atoms): 7,559 s on 16 vCPUs (AMD EPYC).", "r²SCAN+rVV10 force constants in VASP, 4 runs (99 atoms): 1,442 to 2,506 s each on 16 vCPUs (AMD EPYC, Intel Xeon).", "r²SCAN+rVV10 elastic constants in VASP, 5 runs (99 atoms): 2,364 to 4,669 s each on 16 vCPUs (AMD EPYC).", "HSE06 levels in VASP, 4 runs (99 atoms): 217 to 400 s each on 16 vCPUs (AMD EPYC, Intel Xeon).", "r²SCAN optical spectrum in VASP, 4 runs (99 atoms): 1,477 to 2,741 s each on 16 vCPUs (AMD EPYC, Intel Xeon).", "r²SCAN+rVV10 elastic constants in VASP, with no result: 3,139 s on 16 vCPUs (AMD EPYC)."]}